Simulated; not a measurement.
{"material": "amorphous Ge₃₃Sb₅Te₆₂", "family": "chalcogenide glasses", "design": {"Ge": 33, "As": 0, "Sb": 5, "Si": 0, "Ga": 0, "chalcogens": {"Te": 100}}, "nominal_atomic_percent": {"Ge": 33, "Sb": 5, "Te": 62.0}, "method": "A learned potential (a NEP fitted to r²SCAN-D3) cooled 16 melts of about 400 atoms from 1400 K at 0.5 K/ps in LAMMPS. The melts were cooled under 0.1 GPa, which was then released. The densities and neighbours are the potential's, at 300 K, over the 15 that stayed amorphous. The mean coordination counts an atom's neighbours, which lie within 1.18 times the sum of the covalent radii. The neighbours are counted in the same way. The rest are means over small cells, which the potential quenched faster. r²SCAN-D3 in the DFT code relaxed the atoms without spin, in a cell whose volume the potential had set, and HSE06 was run on the result. A gap lies between a cell's highest filled and lowest empty levels at Γ. The gap without tail states leaves about four orbitals per hundred atoms out of each band. The formation energy is from the elements' crystals, with no correction. The quench is many orders of magnitude faster than any real melt's, and the glass has no hydrogen or pores, so a deposited film may be denser or lighter. This composition may crystallise or unmix when it is really melted. In tests r²SCAN-D3 lowered the potential's resting cells by 20 to 75 meV/atom, so the potential's structures are approximate.", "check_against_measurements": {"summary": "This method's density was compared with 44 bulk chalcogenide glasses. It was 5% low on average and 12% low at worst, and a change between any two was off by 4.4% (root mean square). Between like glasses of one series it did no better than keeping the volume of an atom constant. The error follows the composition, for a reason that is unchecked. Ge–As–Se glasses with at most 25% Ge and at least 60% Se were 6 to 10% too light and GeS₂ 12%, while selenides with 33 to 40% Ge were within 2%, glasses with Ga within about 3%, and tellurides 0 to 5% too light. The number density is the same quantity over the known mean mass, so it has the same errors. No deposited film was compared, and nor was any gap, formation energy or coordination number.", "properties": {"density": {"bar": "met", "least_change_taken_as_resolved": "13%"}, "number density": {"bar": "met", "least_change_taken_as_resolved": "13%"}}}, "density_g_per_cm3": {"mean": 5.506, "standard_error": 0.015}, "atoms_per_nm3": {"mean": 30.374, "standard_error": 0.083}, "mean_coordination": {"mean": 2.933, "standard_error": 0.012}, "formation_energy_ev_per_atom": {"mean": 0.035, "standard_error": 0.002}, "r2scan_gap_ev": {"mean": 0.416, "standard_error": 0.046}, "r2scan_gap_without_tail_states_ev": {"mean": 0.876, "standard_error": 0.028}, "hse06_gap_ev": {"mean": 0.623, "standard_error": 0.07}, "hse06_gap_without_tail_states_ev": {"mean": 1.159, "standard_error": 0.034}, "each_glass_density_g_per_cm3": [5.543, 5.549, 5.411, 5.529, 5.524, 5.555, 5.418, 5.467, 5.464, 5.48, 5.445, 5.481, 5.601, 5.538, 5.586], "neighbours": {"Ge": {"Ge": {"number": 0.279, "distance_angstrom": 2.569}, "Sb": {"number": 0.014, "distance_angstrom": 2.782}, "Te": {"number": 3.47, "distance_angstrom": 2.738}}, "Sb": {"Ge": {"number": 0.093, "distance_angstrom": 2.782}, "Sb": {"number": 0.013, "distance_angstrom": 2.931}, "Te": {"number": 3.627, "distance_angstrom": 2.969}}, "Te": {"Ge": {"number": 1.847, "distance_angstrom": 2.738}, "Sb": {"number": 0.292, "distance_angstrom": 2.969}, "Te": {"number": 0.288, "distance_angstrom": 2.926}}}, "small_cells": {"asked": 6, "relaxed": 6, "with_hse06": 6, "whose_relaxation_ended_early": 0, "with_crystalline_order": 0}, "run_times": ["a learned potential's quench at 0.5 K/ps in LAMMPS, 4 melts to a run, 4 runs (400 atoms): 5,746 to 6,613 s each on 4 vCPUs (AMD EPYC).", "a learned potential's quench of 6 small cells in LAMMPS (79 atoms): 251 s on 4 vCPUs (AMD EPYC).", "r²SCAN-D3 relaxation, 6 runs (79 to 81 atoms): 171 to 996 s each on 16 vCPUs (AMD EPYC, Intel Xeon).", "r²SCAN-D3 single point, 6 runs (79 to 81 atoms): 9 to 22 s each on 16 vCPUs (AMD EPYC, Intel Xeon).", "HSE06 single point, 6 runs (79 to 81 atoms): 26 to 74 s each on 16 vCPUs (AMD EPYC, Intel Xeon)."]}